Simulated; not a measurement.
{"formula": "Y2Ni8P", "space_group": "Amm2", "property": "relaxed structure and formation energy", "method": {"name": "r²SCAN", "program": "dft", "known_error": "On magnetic metals in our tests, it missed measured formation enthalpies by 0.08 eV per atom and volumes by 2% on average. Its competing phases and elements may have used any of our builds. Put on one zero, their energies agreed within 0.13 meV per atom in nine of ten, but about one magnetic run in fifty ended in another state."}, "notes": ["A learned potential took the relaxation's first steps, and DFT finished it. No distortion of lower symmetry was looked for, except any that an order of spins or orbitals brings, so the crystal may be unstable against one.", "The hull is built from a list of measured and predicted phases of these elements, in the same method. Most of those were relaxed by a learned potential and then loosely by DFT, which in a few left the potential's cell as it was.", "In our tests the cohesive energies of 22 transition metals missed by 0.4 eV per atom on average, and a compound carries its elements' errors in proportion.", "The states at the Fermi level are averaged over about 0.1 eV.", "A label such as Ni1 counts that element's sites, in the structure's order.", "The formation energy is relative to hcp Y (ferromagnetic in r²SCAN, unlike the real metal; the moments lower that metal by about 40 meV per Y atom), ferromagnetic fcc Ni and black P (measured enthalpies usually start from red P or else from white P, which lies higher).", "Our list of phases has no other structure of this formula, so none was compared."], "caution": "Some of these results are doubtful; see the notes after them.", "values": {"formation_energy_eV_per_atom": -0.507, "energy_above_hull_meV_per_atom": 16, "cohesive_energy_eV_per_atom": 4.95, "band_gap_eV": 0.0, "states_at_fermi_level_per_eV_per_atom": 0.68, "unenhanced_sommerfeld_coefficient_mJ_per_K2_per_mol_of_atoms": 1.6, "density_g_per_cm3": 7.56, "volume_Å3_per_atom": 13.55, "magnetic_order": "ferromagnetic", "kind_of_order_is_decided_in_this_method": false, "net_moment_μB_per_formula_unit": 1.29, "dimensions_of_bonding": 3, "is_polar": true, "nearest_neighbours_Å": {"Ni–P": 2.14, "Ni–Ni": 2.38, "Y–Ni": 2.77}, "neighbours": {"Y": "15 Ni at 2.77 to 3.10 Å and 2 P at 3.01 Å", "Ni1": "2 P at 2.24 Å (119° apart), 6 Ni (2 at 2.47 and 4 at 2.69 Å) and 4 Y at 3.08 Å", "Ni2": "1 P at 2.14 Å, 4 Ni (2 at 2.42 and 2 at 2.47 Å) and 4 Y at 2.86 Å [1 more P at 2.67 Å]", "Ni3": "8 Ni (4 at 2.38, 2 at 2.41 and 2 at 2.77 Å) and 3 Y (1 at 2.77, 1 at 2.78 and 1 at 2.79 Å)", "Ni4": "1 P at 2.18 Å, 7 Ni at 2.41 to 2.69 Å and 4 Y (2 at 3.08 and 2 at 3.09 Å)", "Ni5": "8 Ni at 2.38 to 2.46 Å and 4 Y (2 at 3.07 and 2 at 3.10 Å) [icosahedron]", "P": "5 Ni (1 at 2.14, 2 at 2.18 and 2 at 2.24 Å) and 4 Y at 3.01 Å"}, "shortest_distances_of_other_pairs_Å": {"Y–Y": 3.85}, "lowest_mixture_of_other_formulas": [{"formula": "YNi5", "space_group": "P6/mmm", "share_of_atoms": 0.545, "formation_energy_eV_per_atom": -0.292, "structure_is_from": "the Materials Project"}, {"formula": "YNiP", "space_group": "P6_3/mmc", "share_of_atoms": 0.273, "formation_energy_eV_per_atom": -1.334, "structure_is_from": "the Materials Project"}, {"formula": "Ni", "share_of_atoms": 0.182}], "energy_above_that_mixture_meV_per_atom": 16}, "structure": {"cell": {"a": 3.861, "b": 16.03, "c": 4.817}, "sites": [["Y", "4d", 0, 0.12, 0], ["Ni", "2a", 0, 0, 0.5006], ["Ni", "2b", 0.5, 0, 0.8192], ["Ni", "4d", 0, 0.2071, 0.501], ["Ni", "4e", 0.5, 0.1166, 0.4988], ["Ni", "4e", 0.5, 0.2488, 0.7535], ["P", "2b", 0.5, 0, 0.2645]], "relaxed_in": "r²SCAN", "before_relaxation": {"source": "a calculated one, made by putting other elements into a structure from the Materials Project or the Crystallography Open Database and relaxing it with the learned potential PET-OMat", "space_group": "Amm2", "cell": {"a": 3.89, "b": 16.126, "c": 4.841}, "sites": [["Y", "4d", 0, 0.1202, 0], ["Ni", "2a", 0, 0, 0.4969], ["Ni", "2b", 0.5, 0, 0.8195], ["Ni", "4d", 0, 0.2062, 0.5003], ["Ni", "4e", 0.5, 0.1163, 0.4967], ["Ni", "4e", 0.5, 0.2492, 0.7518], ["P", "2b", 0.5, 0, 0.2632]]}}, "notes_on_the_results": {"notes": ["The magnetic order is undecided, since the lowest states are too close to rank with confidence. DFT often gives a metal weak moments that the real one lacks, so this one's may not be real."]}, "run_times": {"relaxation_and_ground_state": ["The learned potential PET-OMat, first guess at the structure, which DFT may not use (11 atoms): 10 s on 4 vCPUs (Intel Xeon).", "r²SCAN single point, 10 runs (11 atoms): from 18 s (64 k-points, spin-polarised) to 39 s (288 k-points, spin-polarised, light settings) on 4 vCPUs (AMD EPYC), summing to 5.3 min.", "r²SCAN single point, 33 runs (spin-polarised): from 15 s (11 atoms, 240 k-points, light settings) to 71 s (22 atoms, 280 k-points) on 16 vCPUs (AMD EPYC), summing to 17 min.", "r²SCAN relaxation, 3 runs: from 27 s (11 atoms, 560 k-points, 4 steps) to 1.8 min (22 atoms, 280 k-points, spin-polarised, 4 steps) on 16 vCPUs (AMD EPYC), summing to 2.7 min.", "r²SCAN single point, 6 runs (spin-polarised, light settings): from 1.7 min (22 atoms, 128 k-points) to 4.2 min (11 atoms, 240 k-points) on 16 vCPUs (AMD EPYC), summing to 15 min.", "r²SCAN single point with band energies (11 atoms, 560 k-points, bands at 254 k-points, spin-polarised): 48 s on 16 vCPUs (AMD EPYC).", "Together these used 9.9 vCPU-hours."]}}